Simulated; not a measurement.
{"formula": "Tl5InCl6", "space_group": "C2/m", "property": "spin–orbit splittings at the band edges", "method": {"name": "r²SCAN with spin–orbit coupling", "program": "dft", "known_error": "In our tests on 11 semiconductors with no atom heavier than tellurium, r²SCAN's split-off energies were typically 5% under the measured ones (in Carrier and Wei, arXiv:cond-mat/0403409), while its gaps are usually too narrow, and its spin splittings have had only one test against measurement (Sakano et al., arXiv:1205.3005)."}, "notes": ["The bands, and so the gap, were made self-consistent with spin–orbit coupling, with no atom moved.", "The crystal has an inversion, which with time reversal keeps every level twofold, so no band's spins are split.", "Coordinates of k are in the reciprocal axes of the conventional cell.", "The remaining notes are on the crystal's structure and ground state.", "Without spin–orbit coupling, the gap in r²SCAN+rVV10 of a halide of Tl or Pb is typically about 10% too narrow.", "With spin–orbit coupling a gap in r²SCAN+rVV10 is usually too narrow, so it needn't be nearer the real one than the gap without."], "structure": {"cell": {"a": 7.784, "b": 13.482, "c": 7.787, "beta": 109.47}, "sites": [["Tl", "2a", 0, 0, 0], ["Tl", "4g", 0, 0.3325, 0], ["Tl", "4h", 0, 0.1663, 0.5], ["In", "2d", 0, 0.5, 0.5], ["Cl", "4i", 0.2519, 0, 0.7504], ["Cl", "8j", 0.2486, 0.3341, 0.7487]], "relaxed_in": "r²SCAN+rVV10", "starting_structure": "a calculated one from the Alexandria database"}, "values": {"r²SCAN_gap_without_the_coupling_eV": 2.23, "r²SCAN_gap_with_the_coupling_eV": 2.05, "valence_top_at": "Γ", "conduction_bottom_at": "zone-boundary point k = (0.5, 0.5, −0.5)", "valence_spin_splitting_meV": 0, "valence_spin_splitting_coefficient_α_eV_Å": 0, "conduction_spin_splitting_meV": 0, "conduction_spin_splitting_coefficient_α_eV_Å": 0}, "ground_state": {"method": "r²SCAN+rVV10", "program": "dft", "energy_above_hull_meV_per_atom": 55, "magnetic_order": "none"}, "notes_on_the_results": {"notes": ["Without the coupling, neither edge is a threefold level that lies clear of the other bands, so no split-off energy is given."]}, "run_times": {"this_property": ["r²SCAN single point, 2 runs (12 atoms): 7 s (3×3×3 k-mesh) and 20 s (108 k-points) on 4 vCPUs (Intel Xeon).", "r²SCAN single point with band energies, 2 runs (12 atoms, 3×3×3 k-mesh): 9 s (bands at 44 k-points) and 13 s (bands at 80 k-points) on 16 vCPUs (Intel Xeon).", "r²SCAN single point with band energies (12 atoms, 3×3×3 k-mesh, bands at 15 k-points): 11 s on 4 vCPUs (Intel Xeon).", "r²SCAN+SOC single point with band energies (12 atoms, 3×3×3 k-mesh, with a search for the band edges over many further k-points): 10 s on 16 vCPUs (AMD EPYC).", "Together these used 11 vCPU-minutes."]}}